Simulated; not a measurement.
{"formula": "NbFeIrPt", "space_group": "I-4m2", "property": "Bader charges", "method": {"name": "r²SCAN, with Bader's analysis of the density", "program": "our DFT code", "known_error": "In our tests on over 100 crystals, our DFT code's and VASP's mean charges of an element differed by 0.01 e in the median, and by about 0.3 e at most, in perchlorates, where our DFT code's match a calculation with all the electrons."}, "notes": ["A Bader charge is not an oxidation state: in a salt it's usually smaller, and in an alloy it also counts how the atoms share the space.", "Our own script averages the atoms' charges, and gives any maximum of the density on a bond between two like atoms of a non-metal or metalloid to those atoms.", "Electrons between the atoms, as in an electride, count as an atom's unless the density has a maximum there.", "The values leave out spin–orbit coupling.", "The remaining notes are on the crystal's structure and ground state.", "r²SCAN puts the magnetic metals Cr, Fe and Co too low in energy beside many of their compounds, so one that has been made can seem unstable, most of all where that element is among its competing phases.", "r²SCAN can give a metal moments that are too large, or that the real one lacks, and can choose the wrong order."], "values": {"mean_charges_e": {"Nb": 1.5, "Fe": 0.48, "Ir": -0.97, "Pt": -1.01}, "mean_basin_volumes_Å3": {"Nb": 11.9, "Fe": 10.8, "Ir": 18.3, "Pt": 18.1}}, "structure": {"cell": {"a": 3.926, "c": 7.665}, "sites": [["Nb", "2a", 0, 0, 0], ["Fe", "2b", 0, 0, 0.5], ["Ir", "2c", 0, 0.5, 0.25], ["Pt", "2d", 0, 0.5, 0.75]], "relaxed_in": "r²SCAN", "starting_structure": "a calculated one from the Alexandria database"}, "ground_state": {"method": "r²SCAN", "program": "our DFT code", "energy_above_hull_meV_per_atom": 9, "magnetic_order": "ferromagnetic"}, "run_times": {"this_property": ["Our DFT code, r²SCAN single point with Bader charges (4 atoms, 3,456 k-points, spin-polarised): 1.9 min on 4 vCPUs (AMD EPYC)."]}}